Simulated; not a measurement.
{"formula": "IrO2", "space_group": "P4_2/mnm", "property": "dilute substitutional solute", "of": {"solute": "C", "on_the_site_of": "O"}, "method": {"name": "r²SCAN supercell, relaxed in a fixed cell and corrected for its strain", "program": "dft", "known_error": "In pure non-magnetic metals, plain r²SCAN missed 22 measured heats of solution by 0.13 eV on average and up to 0.5, 32 changes of volume by 0.6 Å³ and up to 3.8, with transition metals' the worst, and 18 bindings with a vacancy by 0.07 eV and up to 0.2, and all three heats at saturation were 0.3 to 0.7 eV too high; no compound was checked."}, "notes": ["One atom of C took the place of one of O in a supercell of 72 atoms that repeats every 9.5 Å, and the atoms were relaxed in the fixed cell.", "No site between the atoms was calculated. Each relaxation kept its starting symmetry, so a lower form with less would have been missed. Zero-point motion and the entropy of vibrations are left out.", "The values leave out spin–orbit coupling."], "values": {"replaces": "O", "heat_of_solution_from_its_element_eV": 1.66, "chemical_potential_of_the_replaced_atom_for_that_heat_from_its_element_eV": -1.42, "heat_of_solution_at_saturation_eV": 2.91, "change_of_volume_Å3_per_solute_atom": 1.8}, "structure": {"cell": {"a": 4.487, "c": 3.162}, "sites": [["Ir", "2a", 0, 0, 0], ["O", "4f", 0.3087, 0.3087, 0]], "relaxed_in": "r²SCAN", "starting_structure": "a measured one from the Crystallography Open Database"}, "ground_state": {"method": "r²SCAN", "program": "dft", "energy_above_hull_meV_per_atom": 0, "magnetic_order": "none"}, "notes_on_the_results": {"notes": ["Its heat of solution on O is 1.66 eV, counted from graphite (space group P6_3/mmc). That is for the growth of the host that favours the solute most, with a chemical potential, counted from the element at 0 K, of −1.42 eV for O, in equilibrium with elemental Ir. At saturation the heat on O is 2.91 eV, with chemical potentials, counted from the elements at 0 K, of −1.25 eV for C and −1.42 eV for O, in equilibrium with elemental Ir and solid CO₂ from the Materials Project. The higher that is, the less dissolves there. The other elements' sites weren't calculated, and may be cheaper.", "Relaxing moves the nearest atoms: 3 Ir by 0.07 Å inwards on average. By the cell's stress and the host's bulk modulus, each atom of C would swell the crystal by 1.8 Å³, or 17% of a mean atom's volume. No moment was put on the solute."]}, "run_times": {"this_property": ["Choice of a supercell: 2 s on 16 vCPUs (AMD EPYC).", "r²SCAN single point, 5 runs: from 12 s (6 atoms, 2,160 k-points) to 5.2 min (72 atoms, 180 k-points) on 16 vCPUs (AMD EPYC), summing to 8.6 min.", "r²SCAN relaxation in a fixed cell, 2 runs (72 atoms, 3×3×3 k-mesh, 5 steps): 79 to 90 s each on 16 vCPUs (AMD EPYC).", "Together these used 3.0 vCPU-hours.", "Its runs, timed or not, include those on the perfect crystal, but not any shared ones behind its elements' energies and its competing phases."]}}